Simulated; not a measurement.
{"formula": "Ca2Ir3PdAs4", "space_group": "P-4m2", "property": "plasma frequency and Fermi velocity", "method": {"name": "r²SCAN", "program": "The DFT code and BoltzTraP2 26.3.1", "known_error": "In our tests on 28 metals, its plasma frequencies missed the measured ones by 13% in the median and were mostly too high, most of all in the magnets Fe and FeSn, at 1.7 and 2.6 times the measured."}, "notes": ["BoltzTraP2 interpolated the bands from 720 irreducible k-points. The sums over the Fermi surface are at 300 K, without spin–orbit coupling. The plasma frequency is Drude's, unscreened. All electrons are taken to have one mean free path λ, which isn't calculated. Correlations that make electrons heavier are left out."], "structure": {"cell": {"a": 4.349, "c": 9.713}, "sites": [["Ca", "2g", 0, 0.5, 0.2581], ["Ir", "1a", 0, 0, 0], ["Ir", "2g", 0, 0.5, 0.6163], ["Pd", "1b", 0.5, 0.5, 0], ["As", "1c", 0.5, 0.5, 0.5], ["As", "1d", 0, 0, 0.5], ["As", "2g", 0, 0.5, 0.8648]], "relaxed_in": "r²SCAN", "starting_structure": "a calculated one from the Alexandria database"}, "values": {"plasma_frequency_eV": 3.82, "rms_fermi_velocity_1e5_m_per_s": 5.2, "resistivity_times_mean_free_path_1e-16_ohm_m2": 18.0, "lowest_plasma_frequency_eV": 2.14, "highest_plasma_frequency_eV": 4.43, "resistivity_times_mean_free_path_along_best_axis_1e-16_ohm_m2": 13.5, "resistivity_times_mean_free_path_along_worst_axis_1e-16_ohm_m2": 54.8}, "ground_state": {"method": "r²SCAN", "program": "dft", "energy_above_hull_meV_per_atom": 82, "magnetic_order": "none"}, "notes_on_the_results": {"notes": ["The plasma frequency is 4.43 eV in the ab plane and 2.14 along c, with a root mean square of 3.82. On their own k-mesh, these sums have 0.38 states per eV and atom at the Fermi level.", "The resistivity times λ is 13.5 × 10⁻¹⁶ Ω m² in the ab plane and 54.8 along c, with a harmonic mean of 18.0."]}, "run_times": {"this_property": ["r²SCAN single point with band energies (10 atoms, 256 k-points, bands at 50 k-points): 24 s on 4 vCPUs (AMD EPYC).", "r²SCAN single point with band energies, 6 runs (10 atoms, 256 k-points): from 12 s (bands at 126 k-points) to 33 s (bands at 320 k-points) on 16 vCPUs (AMD EPYC), summing to 2.7 min.", "BoltzTraP2, band interpolation and Boltzmann transport, 4 runs (10 atoms, 7 bands): from 5 s (50 irreducible k-points) to 7 s (720 irreducible k-points) on 4 vCPUs (AMD EPYC), summing to 23 s.", "Together these used 46 vCPU-minutes."]}}